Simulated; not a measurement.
{"formula": "BaCu3InS4", "space_group": "Ama2", "property": "core-level binding energy in X-ray photoemission", "of": {"line": "S 2p3/2"}, "method": {"name": "HSE06 without the valence electrons' spin–orbit coupling, with a core electron taken out of one atom in a supercell of 54 atoms, and the valence electrons relaxed (ΔSCF)", "program": "dft", "known_error": "In our tests without moments, this calculation in HSE06 missed 25 measured lines of B to Ti by 0.45 eV on average, mostly on the low side."}, "notes": ["The hole leaves the supercell charged. The DFT code adds 0.28 eV for its periodic images, with the electrons' permittivity of 7.1 to 7.2 that it gives in r²SCAN.", "Counted from the valence band's top, an energy tells as much of that top as of the atom's charge, and a spectrum that is counted from the Fermi level would lie higher.", "The sites of S are numbered as the structure lists them, and a value without a site is the mean over its atoms.", "The energies are the calculation's own, with no measured line to set their scale. In the supercell, the DFT code's search for a lower state of the electrons was off. Satellites, vibrations and surfaces are left out.", "The remaining notes are on the crystal's structure and ground state.", "r²SCAN puts Cu's and Ag's filled d levels too high, so such a compound's gap is typically 0.6 to 1.1 eV too narrow, and can close."], "values": {"binding_energy_from_the_valence_band_top_eV": 160.97, "binding_energy_from_the_valence_band_top_by_site_eV": {"S1": 160.87, "S2": 160.92, "S3": 161.04}, "counted_from": "the valence band's top"}, "structure": {"cell": {"a": 10.557, "b": 10.763, "c": 6.684}, "sites": [["Ba", "4a", 0, 0, 0], ["Cu", "4b", 0.25, 0.1126, 0.2976], ["Cu", "8c", 0.1234, 0.2136, 0.5879], ["In", "4b", 0.25, 0.3653, 0.0888], ["S", "4b", 0.25, 0.0754, 0.7508], ["S", "4b", 0.25, 0.4056, 0.7296], ["S", "8c", 0.0738, 0.248, 0.2547]], "relaxed_in": "r²SCAN", "starting_structure": "a calculated one from the Open Quantum Materials Database"}, "ground_state": {"method": "r²SCAN", "program": "dft", "energy_above_hull_meV_per_atom": 12, "magnetic_order": "none"}, "notes_on_the_results": {"notes": ["The same calculation in plain r²SCAN gives a mean of 163.65 eV. Part of that difference is the core's own, and alike in all of the element's crystals."]}, "run_times": {"this_property": ["HSE06 single point (18 atoms, 18 k-points): 43 s on 16 vCPUs (AMD EPYC).", "r²SCAN DFPT permittivity and Born charges with their ground state (18 atoms, 96 k-points, further k-points of its own for the field's response): 2.3 min on 16 vCPUs (AMD EPYC).", "pydefect, image-charge correction: 1 s on 4 vCPUs (Intel Xeon).", "HSE06 ΔSCF core-level binding energy from a ground state and a spin-polarised core-hole run, 3 runs (54 atoms, 6 k-points): 29 to 44 min each on 32 vCPUs, summing to 1.9 h.", "r²SCAN single point (18 atoms, 18 k-points): 14 s on 4 vCPUs (AMD EPYC).", "r²SCAN ΔSCF core-level binding energy from a ground state and a spin-polarised core-hole run, 3 runs (54 atoms, 6 k-points): 84 s to 2.0 min each on 16 vCPUs (AMD EPYC), summing to 5.4 min.", "Together these used 63 vCPU-hours."]}}